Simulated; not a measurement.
{"material": "amorphous SiO₂/largely crystalline HfO₂ with an oxide layer of 75% Li and 25% Th", "family": "dipole layers between amorphous silica and largely crystalline hafnia", "design": {"dopant": "Th", "codopant": "Li", "share": 75}, "added_cations_1e14_per_cm2": {"Li": 5.44, "Th": 1.81}, "method": "Learned potentials made this structure. NEP89 quenched the two films, and PET-MAD relaxed them, and then, with every mass set to 25 u, melted the middle of the stack at 5000 K, held it at 3200 K for 4.5 ps, cooled it to 1400 K in 9 ps and then to 100 K, and relaxed it. r²SCAN at 500 eV (PAW, Γ point, dipole correction) then relaxed it for up to 12 steps, towards 0.12 eV/Å. Atoms tagged 0 stayed where the potentials put them, and those tagged 2 moved as one body. The undoped stacks' and crystalline oxides' values were calculated beforehand in the DFT code, with the same PAW files. A threshold shift is the vacuum step of a blank, which is the same stack with a layer of HfO₂, less this stack's.", "check_against_measurements": "This method missed its check: for six elements, differences between mean shifts were 0.32 V off, where 0.25 was allowed and predicting no change gives 0.44. That supports a large change's direction, and not its size. The other quantities are unchecked. No measured shift was compared for Li. No measured shift was compared for Th.", "limits": "There is no silicon channel, gate metal or fixed charge, and the layer was put at the interface by hand. The potentials have no explicit long-range electrostatics. PET-MAD's energies favour large dipoles more than r²SCAN's do, so it probably exaggerates differences between layers. The slab's free faces can set its gap. The melt's height is fixed by an assumed volume for each oxide, which the added thickness mostly repeats.", "note": "This is one small glass. Its step scatters from glass to glass by 0.6 to 1.2 V, depending on the layer, so only the mean of many is a prediction. A state's shares are as the DFT code divides it among the atoms, and another division would give other shares.", "zero_of_the_shifts": "The blank only adds HfO₂ to HfO₂, which should shift nothing, yet its vacuum step lies 0.26 ± 0.05 V from that of the stack with no layer, for an unknown cause. So the zero of these shifts is unsure by about that much, and those from the blank were mostly more negative than the measured ones.", "threshold_shift_of_all_cells_V": {"mean": -0.895, "standard_error": 0.072, "cells": 128, "mean_from_the_stack_with_no_layer": -0.631}, "r2SCAN": {"vacuum_step_hafnia_less_silica_eV": 0.289, "slab_gap_eV": 3.746, "highest_filled_state_shares": {"O": 0.93, "Si": 0.0, "Hf": 0.06, "Li": 0.0, "Th": 0.0}, "lowest_empty_state_shares": {"O": 0.65, "Si": 0.28, "Hf": 0.0, "Li": 0.03, "Th": 0.04}, "threshold_shift_V": -1.706, "largest_force_left_eV_per_angstrom": 0.082, "dopants": {"Li": {"effective_coordination_number": 3.17, "oxygen_bond_angstrom": 1.985, "share_of_its_oxygens_on_Si": 0.7, "share_of_its_oxygens_on_Hf": 0.4}, "Th": {"effective_coordination_number": 6.01, "oxygen_bond_angstrom": 2.324, "share_of_its_oxygens_on_Si": 0.83, "share_of_its_oxygens_on_Hf": 0.33}}, "Si_O_Si_bridges": 39, "oxygens_on_one_Si": 19, "O_O_bonds": 0}, "structure_from_the_learned_potentials": {"cell_angstrom": [10.5, 10.5, 28.0], "elements": "O O O O O O Si O O O O O Si Si O O Si O O Si O O Si Si O O O Si O Si Si O O O O O Si O O O Si O O Si Si Si O Si Si Si Si Si O O Si Si O O O O O Si O O Si O O O O O O O Hf O Hf Hf O Hf Hf Hf O Hf O O O O O O O Hf Hf O Hf Hf O O O O Hf O O O Hf O O O O Hf O O O O O Hf O O O Hf Hf Hf O Hf O O O Hf Hf O O O O O O O O O O Hf Hf O O O Hf O O Li O O Li Th Li O Li O Li Li Th O O", "tags": "110111010000111101000011111101010110011010100010111110011111100110000001211121212222122121212111212211212112111221112111122221221122122221211122111111111111111", "positions_angstrom": [[8.673, 3.031, 11.621], [2.385, 4.233, 11.398], [5.738, 10.232, 6.259], [0.88, 7.527, 9.485], [7.187, 2.093, 17.003], [4.272, 0.612, 10.563], [6.43, 6.566, 7.488], [9.828, 4.402, 13.835], [1.25, 0.537, 7.372], [0.655, 1.933, 5.252], [3.642, 8.702, 6.697], [6.142, 5.999, 9.009], [9.162, 3.45, 14.93], [2.746, 7.648, 13.021], [10.052, 1.393, 9.072], [5.908, 10.051, 12.308], [0.728, 7.141, 7.888], [4.65, 2.869, 9.051], [9.621, 7.134, 5.342], [8.644, 1.46, 8.227], [10.139, 5.967, 7.646], [3.02, 0.403, 5.579], [6.39, 2.792, 15.734], [9.174, 9.793, 12.466], [1.277, 2.417, 13.313], [7.688, 2.16, 9.397], [10.253, 6.031, 11.281], [3.962, 8.104, 15.711], [0.461, 9.756, 5.147], [5.58, 8.486, 12.245], [0.999, 1.764, 8.409], [4.625, 5.609, 11.011], [2.16, 6.698, 7.236], [9.647, 8.644, 11.38], [6.284, 2.01, 11.659], [4.944, 6.432, 6.773], [1.363, 0.512, 5.756], [7.504, 3.331, 14.653], [6.321, 7.54, 13.258], [7.773, 0.113, 8.001], [3.846, 1.567, 9.269], [8.379, 9.39, 5.83], [1.592, 0.68, 15.118], [7.14, 9.61, 6.887], [4.124, 10.233, 6.637], [3.674, 7.267, 7.408], [8.387, 0.37, 11.478], [10.28, 2.947, 6.237], [0.265, 7.515, 11.037], [0.482, 1.212, 14.078], [3.643, 4.874, 12.104], [7.823, 1.82, 11.057], [5.534, 1.502, 15.223], [0.056, 8.493, 7.293], [9.87, 8.713, 5.84], [5.075, 0.904, 11.976], [3.103, 6.084, 13.096], [1.468, 7.904, 12.094], [9.424, 4.022, 16.409], [9.638, 1.879, 14.748], [0.004, 0.054, 13.037], [9.252, 5.818, 6.29], [8.962, 2.128, 6.775], [5.807, 8.003, 10.683], [5.103, 6.73, 10.0], [9.746, 4.379, 5.646], [3.961, 7.389, 9.003], [6.796, 8.162, 7.551], [7.65, 5.815, 6.695], [4.055, 0.388, 8.13], [0.745, 3.134, 7.552], [2.205, 1.817, 9.448], [5.246, 6.666, 21.323], [0.146, 6.502, 17.274], [5.164, 0.08, 16.756], [8.675, 5.771, 17.26], [5.245, 2.782, 22.796], [6.951, 8.425, 18.75], [3.495, 4.078, 22.426], [10.455, 2.816, 18.722], [1.746, 2.783, 22.799], [6.997, 9.33, 22.424], [10.496, 0.3, 21.038], [6.995, 2.829, 20.842], [7.191, 9.809, 16.754], [5.248, 8.035, 22.794], [5.245, 10.475, 22.848], [8.966, 4.163, 18.908], [3.494, 2.828, 20.842], [1.953, 5.515, 17.288], [3.496, 9.329, 22.424], [10.204, 9.262, 16.901], [6.993, 4.079, 22.426], [8.929, 0.214, 17.437], [1.66, 9.388, 18.781], [1.514, 3.971, 18.379], [3.496, 0.301, 21.035], [6.861, 7.261, 17.154], [8.744, 6.665, 21.324], [10.499, 8.079, 20.838], [1.846, 6.869, 19.173], [8.644, 1.577, 19.17], [10.496, 9.326, 22.425], [1.786, 1.663, 19.272], [3.497, 5.551, 21.037], [5.233, 9.139, 15.264], [5.313, 2.102, 19.162], [1.745, 6.665, 21.322], [5.22, 9.574, 18.606], [4.501, 4.001, 13.144], [6.861, 4.757, 17.791], [8.746, 8.034, 22.795], [8.745, 10.476, 22.853], [7.221, 3.062, 18.817], [8.747, 9.451, 18.977], [10.47, 1.462, 17.319], [10.496, 2.826, 20.844], [7.211, 8.089, 15.016], [0.023, 8.154, 18.623], [3.42, 2.78, 18.71], [3.439, 9.393, 16.743], [5.247, 1.416, 21.324], [3.497, 8.078, 20.84], [1.745, 5.224, 22.85], [5.245, 5.225, 22.851], [5.265, 5.814, 17.286], [1.745, 1.415, 21.326], [8.747, 2.784, 22.799], [8.385, 6.584, 15.411], [3.85, 4.682, 18.153], [8.742, 5.224, 22.852], [6.994, 5.551, 21.037], [3.336, 7.096, 17.063], [6.999, 8.079, 20.839], [1.745, 8.033, 22.793], [6.998, 0.303, 21.036], [1.746, 10.474, 22.852], [3.338, 8.39, 18.747], [10.494, 4.079, 22.428], [3.621, 1.588, 17.065], [5.228, 6.96, 19.129], [8.701, 6.935, 19.068], [8.748, 1.416, 21.327], [10.493, 5.551, 21.038], [3.92, 8.448, 12.228], [4.21, 5.282, 14.61], [4.016, 1.287, 13.064], [8.372, 9.233, 13.754], [6.43, 3.578, 12.963], [3.25, 2.477, 14.794], [1.653, 0.5, 17.647], [2.704, 8.133, 14.582], [3.752, 9.265, 10.256], [2.489, 4.516, 15.636], [1.222, 9.37, 15.629], [6.206, 3.572, 9.289], [0.207, 3.979, 11.915], [5.277, 3.964, 15.898], [4.97, 6.754, 15.44]]}, "structure_after_r2SCAN": {"cell_angstrom": [10.5, 10.5, 28.0], "elements": "O O O O O O Si O O O O O Si Si O O Si O O Si O O Si Si O O O Si O Si Si O O O O O Si O O O Si O O Si Si Si O Si Si Si Si Si O O Si Si O O O O O Si O O Si O O O O O O O Hf O Hf Hf O Hf Hf Hf O Hf O O O O O O O Hf Hf O Hf Hf O O O O Hf O O O Hf O O O O Hf O O O O O Hf O O O Hf Hf Hf O Hf O O O Hf Hf O O O O O O O O O O Hf Hf O O O Hf O O Li O O Li Th Li O Li O Li Li Th O O", "tags": "110111010000111101000011111101010110011010100010111110011111100110000001211121212222122121212111212211212112111221112111122221221122122221211122111111111111111", "positions_angstrom": [[8.621, 3.27, 11.469], [2.377, 4.515, 11.223], [5.738, 10.232, 6.259], [0.905, 7.585, 9.454], [7.2, 2.354, 16.859], [4.31, 0.742, 10.508], [6.43, 6.566, 7.488], [9.827, 4.615, 13.677], [1.25, 0.537, 7.372], [0.655, 1.933, 5.252], [3.642, 8.702, 6.697], [6.142, 5.999, 9.009], [9.149, 3.681, 14.775], [2.773, 7.869, 12.917], [10.052, 1.39, 9.064], [5.93, 10.223, 12.239], [0.728, 7.141, 7.888], [4.618, 2.946, 8.874], [9.621, 7.134, 5.342], [8.644, 1.46, 8.227], [10.139, 5.967, 7.646], [3.02, 0.403, 5.579], [6.409, 3.046, 15.594], [9.214, 10.022, 12.346], [1.271, 2.689, 13.175], [7.672, 2.25, 9.306], [10.187, 6.276, 11.29], [4.034, 8.365, 15.582], [0.461, 9.756, 5.147], [5.639, 8.652, 12.129], [0.999, 1.764, 8.409], [4.725, 5.766, 11.066], [2.16, 6.698, 7.236], [9.688, 8.906, 11.229], [6.253, 2.199, 11.584], [4.944, 6.432, 6.773], [1.363, 0.512, 5.756], [7.503, 3.565, 14.482], [6.396, 7.721, 13.137], [7.773, 0.113, 8.001], [3.86, 1.637, 9.203], [8.379, 9.39, 5.83], [1.594, 0.941, 14.968], [7.14, 9.61, 6.887], [4.124, 10.233, 6.637], [3.674, 7.267, 7.408], [8.374, 0.584, 11.397], [10.28, 2.947, 6.237], [0.268, 7.719, 10.99], [0.488, 1.467, 13.928], [3.607, 5.077, 12.042], [7.79, 2.017, 10.984], [5.559, 1.764, 15.061], [0.056, 8.493, 7.293], [9.87, 8.713, 5.84], [5.074, 1.065, 11.93], [3.065, 6.293, 13.017], [1.483, 8.147, 12.012], [9.413, 4.252, 16.246], [9.629, 2.105, 14.594], [0.038, 0.322, 12.865], [9.252, 5.818, 6.29], [8.962, 2.128, 6.775], [5.876, 8.153, 10.563], [5.157, 6.832, 9.987], [9.746, 4.379, 5.646], [3.961, 7.389, 9.003], [6.796, 8.162, 7.551], [7.65, 5.815, 6.695], [4.055, 0.388, 8.13], [0.745, 3.134, 7.552], [2.217, 1.847, 9.42], [5.34, 6.943, 21.182], [0.213, 6.745, 17.149], [5.26, 0.34, 16.614], [8.748, 6.01, 17.131], [5.339, 3.059, 22.655], [7.049, 8.682, 18.613], [3.589, 4.355, 22.285], [10.546, 3.058, 18.588], [1.84, 3.06, 22.658], [7.091, 9.606, 22.283], [10.59, 0.576, 20.897], [7.089, 3.105, 20.701], [7.29, 10.077, 16.595], [5.342, 8.311, 22.653], [5.339, 10.751, 22.707], [9.063, 4.416, 18.75], [3.588, 3.104, 20.7], [2.03, 5.786, 17.162], [3.59, 9.605, 22.283], [10.303, 9.5, 16.757], [7.087, 4.355, 22.285], [9.031, 0.456, 17.29], [1.748, 9.653, 18.652], [1.588, 4.218, 18.204], [3.59, 0.577, 20.893], [6.939, 7.528, 17.003], [8.838, 6.941, 21.183], [10.593, 8.356, 20.697], [1.935, 7.138, 19.029], [8.731, 1.837, 19.015], [10.59, 9.603, 22.284], [1.88, 1.933, 19.131], [3.591, 5.828, 20.896], [5.322, 9.376, 15.139], [5.396, 2.367, 19.026], [1.839, 6.941, 21.181], [5.316, 9.838, 18.452], [4.418, 4.17, 13.09], [6.926, 5.026, 17.688], [8.84, 8.31, 22.654], [8.839, 10.752, 22.712], [7.308, 3.32, 18.675], [8.846, 9.712, 18.836], [10.56, 1.716, 17.168], [10.59, 3.103, 20.703], [7.281, 8.3, 14.897], [0.114, 8.405, 18.484], [3.506, 3.061, 18.579], [3.513, 9.678, 16.591], [5.341, 1.692, 21.182], [3.591, 8.354, 20.698], [1.839, 5.501, 22.708], [5.339, 5.501, 22.71], [5.34, 6.077, 17.157], [1.839, 1.691, 21.185], [8.841, 3.06, 22.658], [8.434, 6.782, 15.261], [3.918, 4.972, 18.039], [8.836, 5.501, 22.711], [7.088, 5.827, 20.895], [3.417, 7.383, 16.934], [7.093, 8.356, 20.698], [1.839, 8.31, 22.652], [7.092, 0.579, 20.895], [1.84, 10.751, 22.71], [3.427, 8.67, 18.618], [10.588, 4.355, 22.287], [3.69, 1.852, 16.94], [5.326, 7.233, 18.99], [8.773, 7.201, 18.926], [8.842, 1.693, 21.186], [10.587, 5.828, 20.897], [3.974, 8.586, 12.079], [4.21, 5.498, 14.544], [3.978, 1.444, 12.979], [8.444, 9.444, 13.633], [6.369, 3.825, 12.848], [3.254, 2.695, 14.717], [1.755, 0.776, 17.548], [2.769, 8.406, 14.454], [3.766, 9.396, 10.178], [2.547, 4.788, 15.512], [1.359, 9.647, 15.528], [6.166, 3.668, 9.199], [0.19, 4.195, 11.775], [5.323, 4.228, 15.796], [5.018, 6.998, 15.297]]}, "run_times": ["melt and quench of 2 cells with the learned potential PET-MAD, 64 runs (159 atoms): 2,558 to 6,768 s each on 4 vCPUs (AMD EPYC, Intel Xeon).", "r²SCAN relaxation, 128 runs (159 atoms): 116 to 1,027 s each on 16 vCPUs (AMD EPYC, Intel Xeon).", "HSE06 single point, 4 runs (159 atoms): 545 to 753 s each on 16 vCPUs (Intel Xeon)."]}